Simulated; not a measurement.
{"formula": "Sr5(PO4)3Cl", "space_group": "P6_3/m", "property": "effective masses", "method": {"name": "r²SCAN without spin–orbit coupling or phonons, as the bare bands' conductivity masses, averaged over each edge's carriers at 300 K", "program": "The DFT code and BoltzTraP2 26.3.1", "known_error": "We have no test on bands as narrow as its holes', whose masses depend strongly on the functional, and whose real carriers often hop as small polarons, while in our tests the electrons' masses of 12 semiconductors were 8% off HSE06's."}, "notes": ["A carrier's mass is the harmonic mean over directions.", "The distance to the next band is the least at one k-point, among the states within 0.1 eV of the edge.", "The remaining notes are on the crystal's structure and ground state.", "The gap in r²SCAN is typically 20 to 30% too narrow, by our tests."], "structure": {"cell": {"a": 9.898, "c": 7.191}, "sites": [["Sr", "4f", "1/3", "2/3", 0.0012], ["Sr", "6h", 0.008, 0.2572, 0.25], ["P", "6h", 0.4073, 0.3721, 0.25], ["O", "6h", 0.1435, 0.6622, 0.25], ["O", "6h", 0.533, 0.1209, 0.25], ["O", "12i", 0.0894, 0.3561, 0.5763], ["Cl", "2b", 0, 0, 0]], "relaxed_in": "r²SCAN", "starting_structure": "a measured one from the Crystallography Open Database"}, "values": {"electron_mass_mₑ": 0.5, "electron_masses_by_direction_mₑ": {"in the ab plane": 0.53, "along c": 0.44}, "electron_density_of_states_mass_mₑ": 0.49, "effective_density_of_conduction_states_at_300_K_per_cm3": 8.5e+18, "conduction_bottom_at": "Γ", "distance_to_the_next_conduction_band_eV": 0.67, "hole_mass_mₑ": 7.1, "hole_masses_by_direction_mₑ": {"in the ab plane": 8.2, "along c": 5.6}, "hole_density_of_states_mass_mₑ": 9.9, "effective_density_of_valence_states_at_300_K_per_cm3": 7.9e+20, "valence_top_at": "M", "distance_to_the_next_valence_band_eV": 0.0}, "ground_state": {"method": "r²SCAN", "program": "dft", "energy_above_hull_meV_per_atom": 0, "magnetic_order": "none"}, "run_times": {"this_property": ["r²SCAN single point with band energies, 5 runs (42 atoms, 36 k-points): from 18 s (bands at 20 k-points) to 84 s (bands at 320 k-points) on 16 vCPUs (AMD EPYC), summing to 4.5 min.", "BoltzTraP2, band interpolation and Boltzmann transport (42 atoms, 15 bands, 181 irreducible k-points): 5 s on 4 vCPUs (AMD EPYC).", "Together these used 73 vCPU-minutes."]}}